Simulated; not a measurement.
{"property": "core-level binding energies and their shifts (XPS)", "surface": "dried amorphous SiO₂, with strained, exposed Si and 1.4 free OH per nm²", "species": "SiH4 (silane), after a reaction on the surface. It is split into SiH3 (bonded to the surface's O) and H (bonded to the surface's Si). Within the adsorbate 1 Si–H bond opened. Within the slab 1 Si–O bond opened.", "series": ["Core levels of the products of the adsorption of the hydrides of Si, P, S and Cl on dried amorphous SiO₂, with strained, exposed Si and 1.4 free OH per nm², changing the element", "Core levels of the products of the adsorption of the chlorosilanes on dried amorphous SiO₂, with strained, exposed Si and 1.4 free OH per nm², changing the number of Cl", "Core levels of the products of the adsorption of the methylsilanes on dried amorphous SiO₂, with strained, exposed Si and 1.4 free OH per nm², changing the number of methyl groups", "Core levels of the products of the adsorption of the dimethylaminosilanes on dried amorphous SiO₂, with strained, exposed Si and 1.4 free OH per nm², changing the number of amino groups", "Core levels of the products of the adsorption of the compounds SiX4 on dried amorphous SiO₂, with strained, exposed Si and 1.4 free OH per nm², changing the ligands", "Core levels of the products of the adsorption of the compounds MH4 on dried amorphous SiO₂, with strained, exposed Si and 1.4 free OH per nm², changing the central atom M", "Core levels of the products of the adsorption of SiH4 on amorphous SiO₂, changing how the surface is ended"], "slab": "The slab was cut from a glass that the learned potential PET-MAD-S 1.6 quenched from the melt, and that r²SCAN+rVV10 relaxed to zero stress. Its lower part is held, and the cut bonds there are capped with H or OH. That potential chose which silanols to condense, and annealed the top, and r²SCAN+rVV10 then chose among several forms. Here its cell has 58 O, 30 Si and 12 H in all, on 1.45 nm², which makes 0.69 of the added species per nm². This is one patch of 1.5 nm² of one glass, whose sites differ from each other and from other patches'. It has strained small rings, and hollows about 5 Å deep. Its two silanols are a vicinal pair, with no hydrogen bond. One top Si is strongly flattened, and may be unusually reactive. The clean face is metastable, as a rearranged form of a slab of 95 atoms lies about 2.4 eV lower in r²SCAN+rVV10.", "definition": "A binding energy is the energy that takes one electron out of that atom's core shell, with the other electrons relaxed and the nuclei held, as in the main line of an X-ray photoelectron spectrum (XPS). It counts from the clean face's vacuum level, with the substrate's own lines held where they are on the clean face, as spectra are aligned in practice. A measured spectrum counts from the sample's Fermi level, and so lies several eV lower, so it's the distances between the lines here, the substrate's included, that compare with one. A shift is this line less the other, so that a positive one is a higher binding energy. Its initial-state part is the change in the depth of the shell's Kohn–Sham level without a hole, and its final-state part is the rest, which is negative where the hole is better screened. Satellites, multiplets and vibrations are left out.", "method": "Plane-wave PAW DFT in VASP 6.6.1, in r²SCAN, HSE06 and PBEsol, all on that one structure, with a cutoff of 450 eV, real-space projectors, Gaussian smearing of 0.05 eV, the Γ point, and the Coulomb kernel cut off across the vacuum. The PAW files are O, Si_GW and H. Each energy is the difference of two self-consistent total energies, with and without the hole (ΔSCF). The hole is spherical and has no spin, and the rest of the core is frozen. The runs have no spin. The electron leaves the slab. Our own classical correction turns the thin slab, with a hole in every cell, into a thick solid with one hole. It treats the hole as a charge in a layered dielectric (after Komsa and Pasquarello, Phys. Rev. Lett. 110, 095505, 2013), whose permittivity is the slab's own answer to a field in r²SCAN. With a hole the bands' fillings are held, with few or no empty bands, so VASP's warnings of too few bands and of their order are expected. The energy is minimised until a step gains under 3 meV, or for at most 16 steps (twice, if those still gain over 30), in PBEsol from the ground state's orbitals, and then in each other functional from the last one's. That aims at the state which grows out of the ground state, though where the hole pulls an empty level down, electrons can drift into it. Charges are Bader's, from critic2, and count the hole's own. They're only a rough guide to a shift, since a hole makes its atom's basin swell, and the border between two atoms of one element moves easily. So a species' gain of Bader electrons overstates what the hole draws from the slab, most of all where its atom is bonded to the surface. A bond here is a distance within about 0.4 Å of the sum of two covalent radii. For H that is 0.3 Å, so a line's fragment may be named without an H that bridges to the surface.", "scale": "The calculation gives only differences, so each functional is made to match one measured line of each element, which no shift depends on: Si 2p3/2 at 107.1 eV in SiH4 gas (our estimate from the 107.3 eV that Ozaki et al., 2016 give for Si 2p, which we take for the doublet's centre); O 1s at 539.9 eV in H2O gas (as given by Ozaki et al., 2016).", "known_errors": "Our lab check was on OH, water and small molecules on oxides, half of them on TiO₂. r²SCAN missed 14 measured shifts between two lines of one element in one sample by 0.30 eV on average, or 11% of their mean size (HSE06 by 0.31 eV and PBEsol by 0.29 eV), and by 1.1 at most, and had the right sign in 14 of the 14 of 0.2 eV or more. It missed 4 distances between lines of unlike elements by 0.34 eV on average, or 0.16% (HSE06 by 0.26 eV and PBEsol by 0.53 eV), and by 0.5 at most. That met our own marks. It had no case like this one, with such a species on this sort of substrate, so these values' errors may be larger. On the molecules by which we chose the PAW files, r²SCAN's shifts differed on average from those of all-electron PySCF, whose whole core relaxes, by 0.18 eV for Si (7%; 6 molecules; 0.11 eV in the final-state part alone) and 0.03 eV for O (2%; 8 molecules; 0.05 eV in the final-state part alone). In tests on a few insulators and semiconductors, a line moved by 0.03 eV on average and 0.16 at most with the holes twice as far apart, at the same coverage (21 holes, in PBEsol); by 0.03 eV on average and 0.10 at most with a thicker slab (9 holes, in PBEsol); by 0.01 eV on average and 0.08 at most with a finer k-mesh (15 holes, in PBEsol); by 0.03 eV on average and 0.13 at most with a cutoff of 600 eV and exact projectors (9 holes, in r²SCAN). Between our thin slabs of one compound, the distance of the substrate's own lines from each other varies by up to about 0.4 eV (0.7 in SrTiO₃). No shift of a surface species from a free molecule was checked against measurements, and such a one also has the error of the face's vacuum level. The lines are for this coverage, and include the field of the species in the other cells. In three PBEsol tests outside metals, a quarter of the coverage moved a line by 0.14 to 0.37 eV, or 14 to 27% of the species' change to the vacuum level. A line also depends on its structure: bonds 0.02 Å shorter moved one molecule's Hf 4f by 0.22 eV.", "substrate": {"about": "Its own lines are of a hole on one atom near the clean slab's middle, which is only 5 Å under its outermost atoms, moved by their initial-state shifts to the mean of that element's atoms there.", "binding_energy_eV": {"Si 2p3/2": {"r²SCAN": 108.81, "HSE06": 108.85, "PBEsol": 108.57}, "O 1s": {"r²SCAN": 538.17, "HSE06": 538.16, "PBEsol": 538.18}}, "standard_deviation_of_those_atoms'_levels_in_r²SCAN_eV": {"Si": 0.18, "O": 0.16}, "electronic_permittivity_in_the_slab's_middle_in_r²SCAN": 2.3, "change_of_the_vacuum_level_from_the_clean_face's_in_r²SCAN_eV": -0.3}, "lines": [{"line": "Si 2p3/2", "atom": "Si1", "which_is": "Si in SiH3, bonded to 3 H, and to O of the surface", "atoms_like_it_with_itself": 1, "bond_lengths_ang": {"H": [1.48, 1.48, 1.49], "surface O": [1.64]}, "height_over_the_clean_face's_outermost_heavy_atom_ang": 0.8, "binding_energy_eV": {"r²SCAN": 107.71, "HSE06": 107.75, "PBEsol": 107.61}, "shifts": [{"from": "the substrate's own line", "eV": {"r²SCAN": -1.1, "HSE06": -1.1, "PBEsol": -0.96}, "initial-state_part_in_r²SCAN_eV": -1.13, "final-state_part_in_r²SCAN_eV": 0.03}, {"from": "free SiH4's Si bonded to 4 H", "eV": {"r²SCAN": 0.61, "HSE06": 0.65, "PBEsol": 0.51}, "initial-state_part_in_r²SCAN_eV": 1.47, "final-state_part_in_r²SCAN_eV": -0.86}], "in_r²SCAN": {"bader_charge_without_and_with_the_hole_e": [2.79, 2.14], "species'_gain_of_bader_electrons_with_the_hole": 0.27, "correction_for_the_hole's_images_already_included_eV": 2.39}}, {"line": "O 1s", "atom": "O2", "which_is": "surface O bonded to Si, and to Si of the species", "atoms_like_it_with_itself": 1, "bond_lengths_ang": {"Si": [1.62], "species Si": [1.64]}, "height_over_the_clean_face's_outermost_heavy_atom_ang": -0.4, "binding_energy_eV": {"r²SCAN": 538.26, "HSE06": 538.21, "PBEsol": 538.27}, "shifts": [{"from": "the substrate's own line", "eV": {"r²SCAN": 0.09, "HSE06": 0.06, "PBEsol": 0.1}, "initial-state_part_in_r²SCAN_eV": 0.2, "final-state_part_in_r²SCAN_eV": -0.11}], "in_r²SCAN": {"bader_charge_without_and_with_the_hole_e": [-1.63, -0.93], "correction_for_the_hole's_images_already_included_eV": 2.29}}, {"line": "Si 2p3/2", "atom": "Si3", "which_is": "surface Si bonded to H and 3 O", "atoms_like_it_with_itself": 1, "bond_lengths_ang": {"H": [1.46], "O": [1.64, 1.65, 1.68]}, "height_over_the_clean_face's_outermost_heavy_atom_ang": -1.5, "binding_energy_eV": {"r²SCAN": 108.69, "HSE06": 108.75, "PBEsol": 108.47}, "shifts": [{"from": "the substrate's own line", "eV": {"r²SCAN": -0.12, "HSE06": -0.1, "PBEsol": -0.1}, "initial-state_part_in_r²SCAN_eV": -0.07, "final-state_part_in_r²SCAN_eV": -0.05}], "in_r²SCAN": {"bader_charge_without_and_with_the_hole_e": [3.1, 3.03], "correction_for_the_hole's_images_already_included_eV": 2.17}}], "agreement_of_the_functionals": {"shifts_whose_sign_they_agree_on": 2, "shifts_whose_sign_they_disagree_on": 0, "other_shifts_within_0.1_eV_of_zero_in_one_or_more": 2, "their_mean_span": "0.09 eV, or 18% of the shifts' mean size"}, "clean_face's_top_atoms'_binding_energies_in_r²SCAN_eV": ["O bonded to H and Si, 0.3 Å deep: 538.64", "Si bonded to 4 O, 1.1 Å deep: 109.34", "O bonded to 2 Si, 1.6 Å deep: 537.91"], "structure": {"about": "In Å, with z along the outward normal. The atoms with lines are numbered, and the rest of the species and the slab's nearest atoms follow.", "cell_ang": [[12.048, 0.0, 0.0], [-0.184, 12.041, 0.0], [0.0, 0.0, 22.0]], "atoms": ["Si1 0.00 0.00 0.00", "O2 -1.01 -0.38 -1.24", "Si3 0.00 -2.64 -2.32", "H -0.11 -1.02 1.06", "H -0.33 1.34 0.54", "H 1.39 0.02 -0.52", "H 0.44 -2.45 -0.94", "Si -2.32 0.19 -2.01", "O 0.93 -3.89 -2.85", "O 0.51 -1.36 -3.24", "O -1.64 -2.97 -2.25", "H 2.16 1.78 -0.66", "O -2.22 1.78 -1.51", "O -3.39 -1.09 -1.84", "O -2.47 0.41 -3.59", "O 2.52 2.67 -0.75", "O 0.14 3.41 -1.61", "Si 2.09 -4.24 -3.94", "O -1.24 -4.31 -4.65", "O -1.57 -1.72 -4.89", "Si 0.81 -0.61 -4.65", "Si -3.27 -2.65 -2.42", "Si -1.44 3.17 -1.99", "O 2.99 -2.93 -4.25", "Si -2.27 -3.14 -5.05"]}, "run_times": ["the ground state of a slab in VASP, in PBEsol and then r²SCAN and then HSE06, with its answer to a field (100 atoms): 908 s on 16 vCPUs (Intel Xeon).", "a core hole of a slab in VASP, in PBEsol and then r²SCAN and then HSE06, 3 runs (100 atoms): 388 to 543 s each on 16 vCPUs (AMD EPYC)."]}